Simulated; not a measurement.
{"formula": "HgZnSe2", "space_group": "Pna2_1", "property": "point defect", "of": {"defect": "Se on Zn's site"}, "method": {"name": "r²SCAN+rVV10 supercell at one k-point, searched from several starting structures in PBEsol, corrected for its size, and set against HSE06's band edges", "program": "VASP 6.6.1, with our DFT code for the band edges and the permittivity, and pydefect 0.10.1 for the correction", "known_error": "This sort of defect wasn't checked systematically, but donors' levels deeper than 0.1 eV were 0.4 eV from measured ones on average, and anion vacancies' 0.6 eV; formation energies were 0.5 eV off for Schottky and Frenkel pairs, nearly all in halides, and a like calculation of neutral oxygen vacancies was 0.8 eV off."}, "notes": ["Charges from +4 to −2 were calculated, in a supercell of 48 atoms whose images lie 9.9 Å apart. There, at one mean-value k-point, away from Γ, VASP relaxed 29 defect structures with PBEsol, and then, with r²SCAN+rVV10, the best at each charge that the defect held. A relaxation stops, often at its first step in the second functional, once it is predicted to gain under 4 meV more in the first or 8 meV in the second, and that gain is counted. One that runs out of steps may have up to 50 meV left. The size correction (after Kumagai and Oba) uses a static permittivity of 13.9 to 15.2 by axis.", "The remaining notes are on the crystal's structure and ground state.", "Without spin–orbit coupling, a narrow gap in r²SCAN+rVV10 of a compound of Sb, Te, Hg or Tl can be too wide as well as too narrow."], "caution": "Some of these results are doubtful; see the notes after them.", "structure": {"cell": {"a": 7.162, "b": 8.323, "c": 6.83}, "sites": [["Hg", "4a", 0.0875, 0.1241, 0], ["Zn", "4a", 0.0788, 0.6255, 0.0027], ["Se", "4a", 0.0678, 0.6113, 0.6452], ["Se", "4a", 0.0963, 0.1387, 0.6113]], "relaxed_in": "r²SCAN+rVV10", "starting_structure": "a calculated one from the Alexandria database"}, "values": {"host_band_gap_eV": 1.07, "stable_charges": [2, 1, 0], "transition_levels": [{"charges": "+2/+1", "above_valence_band_eV": 0.27, "below_conduction_band_eV": 0.8}, {"charges": "+1/0", "above_valence_band_eV": 0.35, "below_conduction_band_eV": 0.72}], "formation_energy_with_fermi_level_at_valence_band_top_eV": {"+2": 0.77, "+1": 1.04, "0": 1.39, "-1": 2.59, "-2": 3.67}, "formation_energy_with_fermi_level_in_mid_gap_eV": 1.39, "growth_for_these_energies": {"favours_the_defect": "most", "chemical_potentials_from_elements_at_0_K_eV": {"Se": 0.0, "Zn": -1.66}, "in_equilibrium_with": ["the phases into which the crystal would decompose, in its place", "elemental Se", "solid ZnSe from the Materials Project"]}, "opposite_growth": {"chemical_potentials_from_elements_at_0_K_eV": {"Se": -0.51, "Zn": -1.15}, "in_equilibrium_with": ["the phases into which the crystal would decompose, in its place", "elemental Hg", "solid HgSe from the Materials Project", "solid ZnSe from the Materials Project"], "adds_to_formation_energy_eV": 1.01}, "unpaired_electrons": {"+2": 0, "+1": 1, "0": 0}, "capture_of_a_carrier": {"charge_before": 1, "captures": "electron", "zero_phonon_line_eV": 0.72, "relaxation_energy_eV": 0.54, "mean_phonon_energy_meV": 16, "huang_rhys_factor": null, "classical_barrier_to_nonradiative_capture_eV": 0.02, "emission_peak_if_radiative_eV": null, "emission_width_at_300_K_eV": null}}, "ground_state": {"method": "r²SCAN+rVV10", "program": "our DFT code", "energy_above_hull_meV_per_atom": 20, "magnetic_order": "none"}, "notes_on_the_results": {"notes": ["Aligned by the mean electrostatic potential, HSE06's valence-band top lies 0.28 eV below r²SCAN+rVV10's, and its conduction-band bottom 0.28 eV above r²SCAN+rVV10's, whose gap is 0.51 eV with the supercell's settings. These values leave out spin–orbit coupling, which narrows the ground state's gap by 0.10 eV. Unless it is said below, a deep level stays put while those edges move, so its depth changes by that edge's shift.", "No negative state was found to be stable in the gap (though the crossing (0/−1) lies only 0.14 eV inside the conduction band).", "At a charge of +2, it has 4 Se at 2.51 to 2.65 Å, where Zn had 4 Se at 2.44 Å. At a charge of +1, with one unpaired electron and 76% of the atoms' spin on two Se, it has 4 Se at 2.52 to 2.98 Å, where Zn had 4 Se at 2.44 Å, and lies 0.6 Å off the site. At a charge of 0, it has 3 Se at 2.53 to 2.59 Å, where Zn had 4 Se at 2.44 Å (of which 1 Se is now 3.33 Å away), and lies 1.0 Å off the site.", "At a charge of −2 it or the atoms near it can rearrange, but the best such structure that was found misses being stable by 0.14 eV where it comes nearest: it has 1 Se at 2.37 Å and 1 Hg at 2.60 Å, where Zn had 4 Se at 2.44 Å (of which 3 Se are now 3.04 to 3.64 Å away), and lies 1.8 Å off the site, and one Se atom has moved 1.4 Å away from the defect's site.", "These energies put the crystal 20 meV per atom above its competing phases of other formulas, which is within the functional's error, so it is taken as level with them, which narrows the chemical potentials' range or fixes them.", "At a charge of +1 the defect can capture an electron from the conduction-band bottom, which frees 0.72 eV. The atoms then move, by 16.0 amu^½ Å in mass-weighted distance, and give 0.54 eV to phonons, so the emission peaks at 0.18 eV. Of that relaxation, 0.08 eV is the correction for the cell's size, mostly for the ions' polarisation beyond it. The motion and its forces are only those within the cell. By the forces that set off that motion, the phonons' mean energy is 16 meV, and so the Huang–Rhys factor is 34. That makes the band 0.22 eV wide at half its height in the cold, and 0.40 eV at 300 K. The two states' parabolas cross 0.02 eV up, which is the classical barrier to capture without light. Any error in HSE06's gap passes into these energies. Stiff modes rule the phonons' mean energy, and far softer ones the atoms' motion, so that Huang–Rhys factor can't be trusted. By these energies so much of what the capture frees goes to phonons that it would hardly give light, so its peak and width are only for information. In our tests in GaN, this method's emission peaks were 0.15 to 0.9 eV too low.", "That near the valence-band top, and at so high a charge, (+2/+1) may not lie in the gap at all, given the error of the correction for the cell's size.", "The level (+2/+1) lies inside r²SCAN's own valence band, and would leave the gap if it moved with that edge to HSE06's. The charge +1 is stable by only 0.04 eV, which is within this method's error, so it may not be stable at all. Only the nearest neighbours are listed, so longer bonds may be left out.", "Another form of this crystal is 3 meV per atom lower, so this one may be unstable to a distortion that this supercell can't hold."]}, "run_times": {"this_property": ["Our DFT code, r²SCAN single point, 2 runs (16 atoms): 31 s (36 k-points) and 46 s (96 k-points) on 4 vCPUs (AMD EPYC).", "Our DFT code, r²SCAN single point with band energies (16 atoms, 72 k-points, bands at 93 k-points): 37 s on 16 vCPUs (AMD EPYC).", "Our DFT code, r²SCAN single point with band energies, 2 runs (16 atoms, bands at 4 k-points): 30 s (54 k-points) and 61 s (72 k-points) on 4 vCPUs (AMD EPYC).", "Our DFT code, HSE06 single point (16 atoms, 54 k-points): 2.6 min on 32 vCPUs (AMD EPYC).", "Our DFT code, r²SCAN DFPT Γ-point phonons, permittivity and Born charges with their ground state (16 atoms, 96 k-points, further k-points of its own for the field's response): 5.2 min on 16 vCPUs (AMD EPYC).", "pydefect, finite-size charge corrections, 28 runs: 2 to 3 s each on 4 vCPUs, summing to 60 s.", "Its runs, timed or not, include those on the perfect crystal, and any on an element, but not those behind its hull of competing phases."]}}